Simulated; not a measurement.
{"formula": "Cs2LiYBr6", "space_group": "R-3m", "property": "spin–orbit splittings at the band edges", "method": {"name": "r²SCAN with spin–orbit coupling", "program": "dft", "known_error": "In our tests on 11 semiconductors with no atom heavier than tellurium, r²SCAN's split-off energies were typically 5% under the measured ones (in Carrier and Wei, arXiv:cond-mat/0403409), while its gaps are usually too narrow, and its spin splittings have had only one test against measurement (Sakano et al., arXiv:1205.3005)."}, "notes": ["The bands, and so the gap, were made self-consistent with spin–orbit coupling, with no atom moved.", "The crystal has an inversion, which with time reversal keeps every level twofold, so no band's spins are split.", "The remaining notes are on the crystal's structure and ground state.", "The gap of a halide in r²SCAN+rVV10 is typically 25 to 35% too narrow, by our tests."], "structure": {"cell": {"a": 7.717, "c": 38.684}, "sites": [["Cs", "6c", 0, 0, 0.126], ["Cs", "6c", 0, 0, 0.2911], ["Li", "3a", 0, 0, 0], ["Li", "3b", 0, 0, 0.5], ["Y", "6c", 0, 0, 0.4142], ["Br", "18h", 0.1651, 0.8349, 0.4581], ["Br", "18h", 0.1634, 0.8366, 0.0405]], "relaxed_in": "r²SCAN+rVV10", "starting_structure": "a calculated one from the Alexandria database"}, "values": {"r²SCAN_gap_without_the_coupling_eV": 4.56, "r²SCAN_gap_with_the_coupling_eV": 4.5, "valence_top_at": "Γ", "conduction_bottom_at": "Γ", "valence_spin_splitting_meV": 0, "valence_spin_splitting_coefficient_α_eV_Å": 0, "conduction_spin_splitting_meV": 0, "conduction_spin_splitting_coefficient_α_eV_Å": 0}, "measured": ["Measured on Cs2LiYBr6 (Fm-3m): band gap 5.7 eV."], "ground_state": {"method": "r²SCAN+rVV10", "program": "dft", "energy_above_hull_meV_per_atom": 0, "magnetic_order": "none"}, "notes_on_the_results": {"notes": ["Without the coupling, neither edge is a threefold level that lies clear of the other bands, so no split-off energy is given."]}, "run_times": {"this_property": ["r²SCAN single point, 2 runs (20 atoms): 21 s (25 k-points) and 30 s (64 k-points) on 4 vCPUs (Intel Xeon).", "r²SCAN single point with band energies (20 atoms, 25 k-points, bands at 26 k-points): 11 s on 16 vCPUs (Intel Xeon).", "r²SCAN single point with band energies (20 atoms, 25 k-points, bands at 3 k-points): 22 s on 4 vCPUs (Intel Xeon).", "r²SCAN+SOC single point with band energies (20 atoms, 25 k-points, with a search for the band edges over many further k-points): 26 s on 16 vCPUs (Intel Xeon).", "Together these used 15 vCPU-minutes."]}}